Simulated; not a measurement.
{"formula": "Y2AgSi", "space_group": "Amm2", "property": "optical response and colour of a metal", "method": {"name": "r²SCAN", "program": "dft", "known_error": "In our tests on 21 metals, its reflectance near 633 nm missed the measured one by 4 percentage points in the median, but by 19 to 28 in copper, TiN and AuAl₂, and in an earlier test by 38 in VN."}, "notes": ["The spectrum is that of independent particles, without local fields or spin–orbit coupling. The free electrons' damping isn't calculated, but taken as 0.1 eV. The transitions between bands are smeared by 0.1 eV, and their lifetimes, which would smooth peaks and dips, are left out.", "A reflectance is a flat surface's at normal incidence, and the colour is that of its mirror reflection in daylight. They and ε are means over polarisations. The film is free-standing and has that mean ε, and the sunlight is AM1.5G. The sphere is far smaller than the wavelength, and a value for a range is a mean over photon energy.", "r²SCAN puts the filled d bands of Ag too high, so any transitions from them begin too low, in a true metal by some tenths of an eV.", "The lowest plasmon is taken as the first energy at which ε₁ rises through zero with an ε₂ under 2, or under 5 if that zero is sharp. The strongest peak of energy loss can lie far higher. Over 8 eV ε₁ often grazes zero, so the plasmon can be many eV wide, and another zero could have counted. Its energy hasn't been tested against measurement."], "structure": {"cell": {"a": 4.247, "b": 4.11, "c": 10.911}, "sites": [["Y", "2a", 0, 0, 0], ["Y", "2b", 0.5, 0, 0.2781], ["Ag", "2a", 0, 0, 0.7128], ["Si", "2b", 0.5, 0, 0.557]], "relaxed_in": "r²SCAN", "starting_structure": "a calculated one from the Alexandria database"}, "values": {"unscreened_plasma_energy_of_free_electrons_eV": 2.58, "least_unscreened_plasma_energy_over_polarisations_eV": 1.83, "polarisation_of_plasmon_and_onset": "along b", "lowest_plasmon_eV": 13.3, "interband_onset_eV": null, "reflectance_percent": {"450 nm": 38, "550 nm": 48, "633 nm": 52, "650 nm": 53}, "permittivity_at_633_nm": {"ε1": -0.35, "ε2": 18}, "interband_ε2": {"0.5 eV": 40, "0.75 eV": 23, "1 eV": 23, "1.25 eV": 26, "1.5 eV": 15, "2 eV": 17, "3 eV": 8.3, "5 eV": 9.2}, "plasmonic_quality_−ε1/ε2_at_633_nm": 0.02, "colour_CIELAB": {"L*": 75, "a*": -2, "b*": 10, "C*": 10}, "sunlight_absorbed_by_an_opaque_piece_percent": 50, "daylight_through_a_10_nm_film_percent": 31, "width_of_hyperbolic_range_eV": 0.0, "absorption_of_a_small_sphere_in_water_um2_per_um3": {"400 to 700 nm": 22, "700 to 1350 nm": 6.7}, "mean_interband_ε2_from_800_to_2500_nm": 24}, "ground_state": {"method": "r²SCAN", "program": "dft", "energy_above_hull_meV_per_atom": 42, "magnetic_order": "none"}, "notes_on_the_results": {"notes": ["The free electrons' plasma energy is 2.58 eV (2.1 along a, 3.5 along b and 1.8 along c). The plasmon is given for light polarised along b, where the crystal conducts best. That polarisation's ε₁ first rises through zero at 1.03 eV, but with an ε₂ of 14 that is too damped to count as a plasmon. The lowest zero that is sharp, or has little loss, is the plasmon at 13.30 eV.", "Up to 8 eV, the mean ε₂ of the transitions between bands has local peaks of 20 at 1.8 eV and 9.1 at 5.1 eV. For light polarised along b, the ε₂ of the transitions between bands is already over 1 at 0.3 eV, the lowest energy that is looked at, so no onset is given. A clear window, in which it stays under 1 just above the plasmon, is looked for only where the plasmon lies under 5 eV.", "At 633 nm, by axis, ε is −1.9 + 16i along a, −0.81 + 16i along b and 1.7 + 21i along c. Depending on the polarisation, it reflects 53% along a, 51% along b and 53% along c, a contrast of 2 points.", "The absorption of a small sphere of it in water has no strong, clear peak between 0.5 and 5 eV, but rises to 45 μm² per μm³ by 5 eV. The sphere's plasmon needs ε₁ near −3.5 and a small ε₂.", "From 0.3 eV, the lowest energy that is looked at, to 1.03 eV, ε₁ is negative for one polarisation and positive for another, and that is the widest of several such stretches. But to count as hyperbolic it has to be larger in size than ε₂ in both, and no such range is 0.05 eV wide. Within that stretch it comes nearest at 0.73 eV, where ε is 17 + 22i along a, −18 + 24i along b and 11 + 29i along c."]}, "run_times": {"this_property": ["r²SCAN single point with independent-particle optics (4 atoms, 672 k-points, 336-point k-mesh for the optics, 61 bands, k·p interpolation between the k-points): 58 s on 4 vCPUs (Intel Xeon)."]}}